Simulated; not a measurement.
{"formula": "K2MnZr2S6", "space_group": "C2/m", "property": "magnetic ground state among collinear orders", "method": {"name": "r²SCAN+rVV10", "program": "dft", "known_error": "On insulators without a U in our tests, it told rightly whether a magnet has a net moment or is an antiferromagnet in 124 of 135, missed measured ordered moments by 0.4 μB on average, and gave an order to 9 of 22 that really have none. Its competing phases and elements may have used any of our builds. Put on one zero, their energies agreed within 0.13 meV per atom in nine of ten, but about one magnetic run in fifty ended in another state."}, "notes": ["The moments are spins alone, and a site's is that within a sphere whose radius is about 0.4 of its atom's shortest bond.", "Without a U, the gap in r²SCAN+rVV10 of a compound with moments on an open d shell can be several times too narrow.", "The nearest spins form triangles, whose three spins can't all be opposed. So a non-collinear order, which this search leaves out, may be lower."], "caution": "Some of these results are doubtful; see the notes after them.", "values": {"magnetic_order": "antiferromagnetic", "kind_of_order_is_decided_in_this_method": true, "net_moment_μB_per_formula_unit": 0.0, "site_moments_μB": {"Mn": [4.36, -4.36]}, "list_of_orders": [{"order": "the ground state's order (spins opposed in 2/3 of the Mn–Mn pairs at 6.46 Å and all at 7.70 Å)", "energy_meV_per_magnetic_atom": -2.7}, {"order": "spins opposed in 2/3 of the Mn–Mn pairs at 6.46 Å and none at 7.70 Å", "energy_meV_per_magnetic_atom": -2.7}, {"order": "spins opposed in none of the Mn–Mn pairs at 6.46 Å and all at 7.70 Å", "energy_meV_per_magnetic_atom": 0.0}, {"order": "parallel spins", "energy_meV_per_magnetic_atom": 0}]}, "structure": {"cell": {"a": 6.459, "b": 11.199, "c": 7.702, "beta": 105.88}, "sites": [["K", "4g", 0, 0.1642, 0], ["Mn", "2c", 0, 0, 0.5], ["Zr", "4h", 0, 0.3333, 0.5], ["S", "4i", 0.276, 0, 0.3071], ["S", "8j", 0.2324, 0.1689, 0.6929]], "relaxed_in": "r²SCAN+rVV10", "starting_structure": "a calculated one from the Alexandria database"}, "ground_state": {"method": "r²SCAN+rVV10", "program": "dft", "energy_above_hull_meV_per_atom": 0}, "notes_on_the_results": {"notes": ["By their coarse meshes of k-points, the list's energies can be several meV off.", "Spins are opposed in 2/3 of the Mn–Mn pairs at 6.46 Å and in all at 7.70 Å. The spins form alternating (1 1 −1) layers, 5.0 Å apart. With its spins parallel, the net moment is 5.00 μB per formula unit, which counts the spin outside the spheres too.", "This is the lowest state found from six collinear starts. The list's distances and energies, per Mn, are from rougher runs with fewer k-points, on the structure relaxed from parallel spins. With the full k-points, and relaxed only where that promised a gain, this state lies 0.8 meV per Mn below parallel spins. Relaxing this order promised next to no gain, so its structure is the one to which the parallel start relaxed."]}}